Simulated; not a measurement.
{"formula": "Ba3Sc2H2O5", "space_group": "I4/mmm", "property": "spin–orbit splittings at the band edges", "method": {"name": "r²SCAN with spin–orbit coupling", "program": "dft", "known_error": "In our tests on 11 semiconductors with no atom heavier than tellurium, r²SCAN's split-off energies were typically 5% under the measured ones (in Carrier and Wei, arXiv:cond-mat/0403409), while its gaps are usually too narrow, and its spin splittings have had only one test against measurement (Sakano et al., arXiv:1205.3005)."}, "notes": ["The bands, and so the gap, were made self-consistent with spin–orbit coupling, with no atom moved.", "The crystal has an inversion, which with time reversal keeps every level twofold, so no band's spins are split.", "Coordinates of k are in the reciprocal axes of the conventional cell.", "The remaining notes are on the crystal's structure and ground state.", "The gap in r²SCAN is typically 20 to 30% too narrow, by our tests."], "values": {"r²SCAN_gap_without_the_coupling_eV": 4.15, "r²SCAN_gap_with_the_coupling_eV": 4.14, "valence_top_at": "near k = (0.5, 0.5, 0.42)", "conduction_bottom_at": "near k = (0.36, 0.36, 0)", "valence_spin_splitting_meV": 0, "valence_spin_splitting_coefficient_α_eV_Å": 0, "conduction_spin_splitting_meV": 0, "conduction_spin_splitting_coefficient_α_eV_Å": 0}, "structure": {"cell": {"a": 4.161, "c": 22.528}, "sites": [["Ba", "2a", 0, 0, 0], ["Ba", "4e", 0, 0, 0.1728], ["Sc", "4e", 0, 0, 0.4113], ["O", "2b", 0, 0, 0.5], ["O", "8g", 0, 0.5, 0.0997], ["H", "4e", 0, 0, 0.3022]], "relaxed_in": "r²SCAN", "starting_structure": "a calculated one, made by putting other elements into a structure from the Materials Project or the Crystallography Open Database and relaxing it with the learned potential PET-OMat"}, "ground_state": {"method": "r²SCAN", "program": "dft", "energy_above_hull_meV_per_atom": 0, "magnetic_order": "none"}, "notes_on_the_results": {"notes": ["Without the coupling, neither edge is a threefold level that lies clear of the other bands, so no split-off energy is given."]}, "run_times": {"this_property": ["r²SCAN+SOC single point with band energies (12 atoms, 49 k-points, with a search for the band edges over many further k-points): 16 s on 16 vCPUs (AMD EPYC)."]}}